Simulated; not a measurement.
{"formula": "Nb7Pt", "space_group": "R-3m", "property": "electric field gradients and quadrupole couplings", "method": {"name": "r²SCAN", "program": "dft", "known_error": "These runs use's own PAW data, which differ from the ground state's."}, "notes": ["The gradients are for atoms at rest. Vzz is the tensor's principal value of largest size. A coupling is the size of eQVzz/h, for the isotope's tabulated quadrupole moment Q (Stone, IAEA, INDC(NDS)-0833, 2021). A site's number counts its element's sites in the structure's order.", "Spin–orbit coupling is left out, which can move the gradients at and beside Pt. In our tests it moved some heavy elements' by next to nothing, and Bi's in Bi₂Se₃ by over half.", "We haven't compared a gradient at Pt with measurement, so the known error doesn't cover it."], "caution": "Some of these results are doubtful; see the notes after them.", "values": {"sites": {"Nb1": {"Vzz_1e21_V_per_m2": -2.03, "asymmetry": 0.0, "isotope": "93Nb", "quadrupole_coupling_size_MHz": 15.7, "highest_NQR_line_MHz": 2.61}, "Nb2": {"Vzz_1e21_V_per_m2": 10.4, "asymmetry": 0.03, "isotope": "93Nb", "quadrupole_coupling_size_MHz": 80.4, "highest_NQR_line_MHz": 13.4}, "Nb3": {"Vzz_1e21_V_per_m2": 2.15, "asymmetry": 0.81, "isotope": "93Nb", "quadrupole_coupling_size_MHz": 16.6, "highest_NQR_line_MHz": 2.62}, "Pt": {"Vzz_1e21_V_per_m2": 9.34, "asymmetry": 0.0, "Vzz_axis": "along c (along its bonds to Nb and Pt)"}}}, "structure": {"cell": {"a": 9.325, "c": 11.181}, "sites": [["Nb", "6c", 0, 0, 0.1246], ["Nb", "18h", 0.1649, 0.8351, 0.4586], ["Nb", "18h", 0.165, 0.835, 0.958], ["Pt", "6c", 0, 0, 0.3672]], "relaxed_in": "r²SCAN", "starting_structure": "a calculated one from the Alexandria database"}, "ground_state": {"method": "r²SCAN", "program": "dft", "energy_above_hull_meV_per_atom": 29, "magnetic_order": "none"}, "notes_on_the_results": {"notes": ["By Löwdin's projections in the DFT code, Pt's d orbitals hold 8.76 electrons, and dxy + dx²−y² − (dxz + dyz)/2 − dz² is +0.01, with z along the axis of Vzz. These counts move charge from anions to cations, so they compare only between sites with like neighbours, and to about 0.03 electron. A positive imbalance makes Vzz more positive, but uneven p orbitals, which aren't counted, often outweigh it.", "The gradient at Pt is what is left of large parts that cancel.", "At Nb1, Nb2 and Nb3, a coarser mesh of k-points may change the gradient by up to a quarter, or by 0.04 × 10²¹ V/m² where it is small.", "Where the asymmetry is near 1, Vzz's sign and axis say little.", "The remaining notes are on the crystal's structure and ground state.", "The crystal lies 29 meV per atom above another structure of this formula, one from our own calculations in space group F4_132."]}, "run_times": {"this_property": ["r²SCAN single point with electric field gradients (16 atoms, 686 k-points): 65 s on 4 vCPUs (Intel Xeon).", "r²SCAN single point with electric field gradients on a coarser k-mesh as a check (16 atoms, 500 k-points): 34 s on 4 vCPUs (Intel Xeon).", "r²SCAN single point (16 atoms, 500 k-points): 19 s on 16 vCPUs (Intel Xeon).", "Together these used 12 vCPU-minutes."]}}